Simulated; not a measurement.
{"formula": "MnAu3Ga", "space_group": "Cmcm", "property": "Bader charges", "method": {"name": "r²SCAN, with Bader's analysis of the density", "program": "our DFT code", "known_error": "In our tests on over 100 crystals, our DFT code's and VASP's mean charges of an element differed by 0.01 e in the median, and by about 0.3 e at most, in perchlorates, where our DFT code's match a calculation with all the electrons."}, "notes": ["Sites are numbered by element in the order of the structure's list, and are given only where an element's atoms differ by 0.05 e or more.", "A Bader charge is not an oxidation state: in a salt it's usually smaller, and in an alloy it also counts how the atoms share the space.", "Our own script averages the atoms' charges, and gives any maximum of the density on a bond between two like atoms of a non-metal or metalloid to those atoms.", "Electrons between the atoms, as in an electride, count as an atom's unless the density has a maximum there.", "The values leave out spin–orbit coupling.", "The remaining notes are on the crystal's structure and ground state.", "r²SCAN can give a metal moments that are too large, or that the real one lacks, and can choose the wrong order."], "values": {"mean_charges_e": {"Mn": 1.03, "Au": -0.56, "Ga": 0.65}, "charges_of_unlike_sites_e": {"Au1": -0.46, "Au2": -0.71, "Au3": -0.5}, "mean_basin_volumes_Å3": {"Mn": 11.1, "Au": 19.8, "Ga": 12.9}}, "structure": {"cell": {"a": 4.826, "b": 14.362, "c": 4.82}, "sites": [["Mn", "4c", 0, 0.1495, 0.25], ["Au", "4c", 0, 0.5557, 0.25], ["Au", "4c", 0, 0.7502, 0.25], ["Au", "4c", 0, 0.9457, 0.25], ["Ga", "4c", 0, 0.354, 0.25]], "relaxed_in": "r²SCAN", "starting_structure": "a calculated one from the Alexandria database"}, "ground_state": {"method": "r²SCAN", "program": "our DFT code", "energy_above_hull_meV_per_atom": 56, "magnetic_order": "antiferromagnetic"}, "run_times": {"this_property": ["Our DFT code, r²SCAN single point with Bader charges (20 atoms, 270 k-points, spin-polarised): 83 s on 16 vCPUs (Intel Xeon)."]}}